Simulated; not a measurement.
{"formula": "RbNp(AsO4)2", "space_group": "R-3", "property": "magnetic ordering temperature, exchange couplings and magnons", "method": {"name": "r²SCAN+U (U = 1 eV on Np) fit to collinear orders' energies, with a classical Monte Carlo", "program": "The DFT code and UppASD 6.0.2", "known_error": "Our tests had too few crystals with such spins to give its error."}, "notes": ["These values belong to the calculated collinear order, which may well not be the real one, and another order would have others.", "The couplings are from the energies of collinear orders, with the relaxed crystal held. 6 runs were made, in cells of up to 24 atoms. The k-meshes have 24 to 30 points.", "The Curie–Weiss temperature is much rougher than an ordering temperature, and can have the wrong sign where couplings compete.", "With the same couplings, quantum spins S would have mean-field and Curie–Weiss temperatures (S + 1)/S times as large as these classical ones.", "With a U the couplings and magnons may still be too strong. Classical spins order too low, which can hide that in the temperature.", "The remaining notes are on the crystal's structure and ground state.", "The ground state's moments on neptunium are the spins alone, without the orbital moments that spin–orbit coupling brings. The real moments on neptunium, and their order, may be quite different, or they may vanish.", "With spin–orbit coupling a gap in r²SCAN+U is usually too narrow, so it needn't be nearer the real one than the gap without.", "r²SCAN+U can choose the wrong magnetic order, or give one to a crystal that really has none."], "caution": "Some of these results are doubtful; see the notes after them.", "values": {"curie_temperature_K": null}, "structure": {"cell": {"a": 5.183, "c": 27.049}, "sites": [["Rb", "3a", 0, 0, 0], ["Np", "3b", 0, 0, 0.5], ["As", "6c", 0, 0, 0.2394], ["O", "6c", 0, 0, 0.2996], ["O", "18f", 0.0175, 0.3771, 0.8808]], "relaxed_in": "r²SCAN+U (U = 1 eV on Np)", "starting_structure": "a calculated one from the Alexandria database"}, "ground_state": {"method": "r²SCAN+U", "program": "dft", "energy_above_hull_meV_per_atom": 12, "magnetic_order": "ferromagnetic", "kind_of_order_is_decided_in_this_method": false}, "notes_on_the_results": {"notes": ["Because of the f moments of Np, none of the figures below is given as a value.", "They are fitted to E = −Σ J e·e over pairs of unit vectors, so a positive J favours parallel spins. There are 2 couplings, out to 9.5 Å, which take in those of longer bonds. The fit has no separate term for one bond within that reach, at 8.98 Å, so its coupling is either missing or taken in by others. The fit misses the energies by 0.00 meV per spin, where those energies span 1.1 meV per spin. The spins are Np 2.0 μB, by the orders' net moments. Spin–orbit coupling is left out, and the functional describes the f moments of Np badly, so what follows may be far from the truth.", "The chief couplings in meV, each with the first atom's number of such neighbours: Np–Np +0.28 (6 at 5.18 Å), 0.00 (6 at 9.50 Å).", "All of one atom's couplings add up to: Np +1.68 meV.", "In the model this order is stable against every small turn, so no spiral, canting or other order lies lower.", "In a classical Monte Carlo (UppASD) it orders at 3.1 K, against 6.5 K in mean field. In one direction its order has next to no stiffness, since its layers or chains are hardly coupled or since couplings cancel, and a lone layer or chain of such spins never quite orders. So the Monte Carlo's figure is only an estimate: the temperature at which the order spreads across the finite sample that was simulated, or across one of its layers. Whether and where the real crystal orders would depend on its anisotropy and on quantum fluctuations, which are left out. The Curie–Weiss temperature is +6.5 K for these classical spins.", "Magnons, by UppASD's linear spin-wave theory without anisotropy: their band is 2.5 meV wide, and the stiffness D of ħω = Dq² is 2.1 meV Å², the geometric mean of three principal values that run from 0.07 to 11. That is an exchange stiffness A of 0.01 pJ/m.", "The remaining notes are on the crystal's structure and ground state.", "The magnetic order is undecided, since the lowest states are too close to rank with confidence."]}, "run_times": {"this_property": ["r²SCAN+U single point, 4 runs (24 atoms, spin-polarised): from 26 s to 44 s (both of those: 30 k-points) on 16 vCPUs (Intel Xeon), summing to 2.3 min.", "r²SCAN+U single point, 2 runs (24 atoms, 25 k-points, spin-polarised): 56 to 68 s each on 4 vCPUs (Intel Xeon).", "UppASD, classical Heisenberg Monte Carlo temperature scan with the model's ground state and spin waves (1 spin and 6 couplings per cell, supercells of some thousands of spins): 19 s on 16 vCPUs (Intel Xeon).", "Together these used 51 vCPU-minutes."]}}